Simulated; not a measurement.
{"property": "charge levels of a point defect", "host": "monoclinic ZrO₂", "formula": "ZrO2", "space_group": "P2_1/c", "defect": "an interstitial F", "symbol": "F_i", "method": "The defects' values and the gaps are calculated by DFT, and not measured. The main ones are the hybrid HSE06's, with PBE0's and r²SCAN's beside them where those were obtained. The program is the DFT code, a plane-wave PAW code, at 420 eV, with one mean-value k-point in each supercell. In every functional the cell is held at r²SCAN's lattice, and the host's sites and the distances between them are r²SCAN's. At each charge r²SCAN relaxed many starts in the small cell (sites, bonds made or broken, spins and random moves), and the best of those in the main cell. HSE06 then relaxed the best few at the charges that might be stable, with further starts where a carrier might settle on one atom. PBE0, whose gap is wider, relaxed HSE06's lowest states again. Charged cells have Kumagai and Oba's correction (Phys. Rev. B 89, 195205), by our own code, with the static permittivity. Band edges are the perfect crystal's in the same functional, a hybrid's from a coarse mesh plus r²SCAN's change to a fine one, and they aren't shifted to the measured gap. As a check of the size, r²SCAN's lowest structures were relaxed again in the large cell. There is no spin–orbit coupling, dispersion term or vibrational energy. Each run's spin is collinear and fixed. Open shells with no net spin were tried only on dangling bonds in a covalent crystal, or where some moments had turned over by themselves. Holes on separate anions were mostly tried only with parallel spins, so their net spin is undecided.", "known_error": "Against 60 measured levels of pairs, most of them in Si and none a deep one in an oxide, this method's HSE06 missed by 0.09 eV on average and by at most 0.42, so close levels or spins may be in the wrong order, and 14 of the 60 came out metastable or at or beyond a band's edge. Against 18 measured binding energies HSE06 missed by 0.21 eV on average and by at most 0.74, nearly always binding too strongly. Other functionals' values weren't checked against measurements. Levels in wide-gap oxides and nitrides are probably less sure, since they move with the share of exact exchange. The large cell moved about 95% of r²SCAN's levels and bindings by 0.09 eV or less, though it tends to move a layered host's further. Searching 61 defects again, with three times the random moves, found a lower state in HSE06 for 5 of them, by 0.2 to 0.5 eV, and at 7 of 183 stable charges.", "definitions": "Each charge has the lowest sites, shape and spin that were found for it, so a level may join states on unlike sites. Levels are thermodynamic. Stable charges, structures and unlabelled values are HSE06's. A level at or just beyond an edge is of a localised state, and may lie inside the real gap, above all where HSE06's is too narrow. Another functional's values are for the same charges, from its own valence band, and may lie outside its own gap. They're left out where no such state was obtained in it, or its lowest isn't counted. A state isn't counted if a carrier has over 30% of its weight spread on the far half of the atoms, so shallow, hydrogen-like levels are missing, and such a donor or acceptor shows as charged across the gap. Nor is one in which the host breaks down at an extreme charge, by joining its anions with more holes than the parts bring or by further atoms leaving their sites, though most that have a milder charge's shape do count, as do most pairs with v_O at +2. Such states weren't searched in full. A state's energy is its cell's less the perfect cell's, with its electrons exchanged at the valence band's top and no reservoir for its atoms. Its nearest atoms are in Å from its middle. An atom's moment is the spin in its share of the cell, which can be a neighbour's dangling bond's. A small v is a vacancy.", "notes_with_values_in_HSE06_unless_they_name_another_method": ["Some of these results are doubtful; see the notes after them."], "band_gap_eV": {"HSE06": 5.21, "PBE0": 5.97, "r2SCAN": 4.16}, "stable_charges_in_HSE06": [1, 0, -1], "charge_transition_levels": [{"transition": "(+1/0)", "above_valence_band_eV": {"HSE06": 0.52, "PBE0": 0.9, "r2SCAN": -0.06, "r2SCAN_in_the_large_cell": -0.05}, "below_conduction_band_in_HSE06_eV": 4.69}, {"transition": "(0/-1)", "above_valence_band_eV": {"HSE06": 1.3, "PBE0": 1.68, "r2SCAN": 0.65, "r2SCAN_in_the_large_cell": 0.66}, "below_conduction_band_in_HSE06_eV": 3.91}], "states": [{"method": "HSE06", "charge": 1, "stable_for_fermi_levels_eV": [0.0, 0.52], "net_spin_μB": 2, "structure": "One F lies between the sites, with 6 O at 2.11 to 2.70 Å and 3 Zr at 2.28 to 2.54 Å. Its largest moments, in μB, are 0.79 on O, 0.72 on O, 0.21 on O and 0.18 on F.", "energy_eV": {"HSE06": -805.647}, "of_which_Kumagai_Oba_correction_eV": 0.132, "nearest_atoms": ["F 0.00 0.00 0.00", "O 0.20 1.56 -1.42", "O -0.64 0.78 1.91", "Zr 1.26 -0.35 -1.87", "Zr 0.85 1.98 0.74", "O 2.40 0.80 -0.23", "O -0.96 -2.29 0.51", "Zr -2.11 -0.74 1.21", "O -0.47 -1.40 -2.17", "O 1.96 -1.80 -0.46", "O -2.76 0.79 -0.20", "O -0.85 1.16 4.13"], "next_state_found": {"method": "HSE06", "higher_by_eV": {"HSE06": 0.15}, "net_spin_μB": 2, "structure": "One F lies between the sites, with 5 O at 2.12 to 2.60 Å and 2 Zr at 2.15 to 2.56 Å. Its largest moments, in μB, are 0.80 on O, 0.77 on O and 0.23 on F."}}, {"method": "HSE06", "charge": 0, "stable_for_fermi_levels_eV": [0.52, 1.3], "net_spin_μB": 1, "structure": "One O lies between the sites, with 3 O at 2.06 to 2.62 Å, 3 Zr at 2.18 to 2.40 Å and 1 F at 2.31 Å. One F lies 0.84 Å from a 3-fold site of O, with 3 Zr at 2.21 to 2.29 Å and 6 O at 2.31 to 2.60 Å. Those two atoms are 2.31 Å apart. Its largest moments, in μB, are 0.63 on O and 0.35 on O.", "energy_eV": {"HSE06": -805.129}, "of_which_Kumagai_Oba_correction_eV": 0, "nearest_atoms": ["O 0.35 0.50 -0.98", "F -0.35 -0.50 0.98", "O 0.54 -1.03 -2.35", "Zr 1.54 0.78 -2.78", "Zr 1.18 -1.44 -0.31", "Zr 0.77 0.74 2.54", "Zr -1.67 1.16 0.13", "O -0.50 -0.65 3.35", "O -0.60 2.79 -0.48", "O 2.18 -0.35 1.41", "O -2.88 -0.38 1.45", "O -0.90 1.80 2.02", "O -0.53 -2.57 -0.58", "O 2.82 -0.34 -1.20", "O -0.11 1.93 -3.20", "O 2.33 2.27 -1.43", "O -2.40 -0.35 -1.19", "Zr -2.14 -1.85 2.87"], "next_state_found": {"method": "HSE06", "higher_by_eV": {"HSE06": 0.12}, "net_spin_μB": 1, "structure": "One F lies between the sites, with 5 O at 2.08 to 2.55 Å and 3 Zr at 2.25 to 2.48 Å. Its largest moments, in μB, are 0.75 on O and 0.10 on F."}}, {"method": "HSE06", "charge": -1, "stable_for_fermi_levels_eV": [1.3, 5.21], "net_spin_μB": 0, "structure": "One F lies between the sites, with 3 Zr at 2.15 to 2.47 Å and 6 O at 2.27 to 2.62 Å.", "energy_eV": {"HSE06": -803.828}, "of_which_Kumagai_Oba_correction_eV": 0.014, "nearest_atoms": ["F 0.00 0.00 0.00", "Zr 0.99 -0.05 -1.91", "O -0.84 -1.13 1.78", "Zr 0.53 -2.15 0.63", "O -0.02 -1.83 -1.45", "O 1.81 1.50 -0.59", "O -1.22 2.07 0.44", "Zr -2.18 0.35 1.10", "O 2.24 -1.13 -0.32", "O -0.69 1.09 -2.28", "O 1.28 1.51 2.06"], "next_state_found": {"method": "HSE06", "higher_by_eV": {"HSE06": 0.41}, "net_spin_μB": 0, "structure": "One O lies between the sites, with 3 Zr at 2.06 to 2.35 Å, 1 F at 2.32 Å and 3 O at 2.43 to 2.66 Å. One F lies between the sites, with 4 Zr at 2.17 to 2.67 Å and 6 O at 2.31 to 2.71 Å. A 3-fold site of O is empty, 1.29 Å from the O and 1.11 Å from the F. Those two atoms are 2.32 Å apart."}}], "search": {"charges_tried": [-3, -2, -1, 0, 1, 2], "r2SCAN_relaxations_in_the_small_cell": 435, "r2SCAN_relaxations_in_the_main_cell": 33, "HSE06_relaxations": 23}, "host_crystal": {"lattice": "relaxed in r²SCAN", "primitive_cell_Å": ["5.1540 0.0000 -0.0098", "0.0000 5.2256 0.0000", "-0.8618 0.0000 5.2606"], "atoms_Å": ["Zr 0.9036 0.2201 1.5249", "Zr 3.3885 5.0055 3.7259", "Zr 3.8195 2.8328 1.0956", "Zr 0.4727 2.3927 4.1552", "O -0.1904 3.8812 2.7459", "O 4.4826 1.3444 2.5049", "O 4.0516 1.2684 5.1352", "O 0.2405 3.9572 0.1156", "O 1.6574 0.8734 3.4432", "O 2.6348 4.3522 1.8076", "O 2.2039 3.4861 4.4379", "O 2.0883 1.7394 0.8129"], "static_permittivity_in_r2SCAN_xx_yy_zz": [22.5, 21.0, 16.8], "supercells": {"small": {"atoms": 72, "nearest_image_Å": 9.6}, "main": {"atoms": 144, "nearest_image_Å": 12.5, "matrix": [[-1, -2, -1], [1, -2, 1], [-2, 1, 1]], "k_point": [0.23, -0.23, 0.208]}, "large": {"atoms": 288, "nearest_image_Å": 16}}}, "notes_on_the_results": {"notes_with_values_in_HSE06_unless_they_name_another_method": ["F_i(+1) is metastable: in r²SCAN the same atoms are 1.61 eV lower as another defect, which isn't counted and wasn't itself searched. There: One F lies on a 3-fold site of O, with 3 Zr at 2.17 to 2.27 Å and 5 O at 2.39 to 2.73 Å. One O lies 0.77 Å from a 3-fold site of O, with 1 O at 1.47 Å and 3 Zr at 2.17 to 2.36 Å. Those two atoms are 2.39 Å apart.", "F_i(+1) is metastable: in HSE06 the same atoms are 0.39 eV lower as another defect, which isn't counted and wasn't itself searched. There: One O lies between the sites, with 3 O at 2.06 to 2.31 Å, 3 Zr at 2.28 to 2.73 Å and 1 F at 2.39 Å. One F lies on a 3-fold site of O, with 3 Zr at 2.18 to 2.28 Å and 5 O at 2.39 to 2.70 Å. Those two atoms are 2.39 Å apart. Its largest moments, in μB, are 1.18 on O, 0.43 on O, 0.29 on O and 0.10 on O.", "F_i(0) has more of the host's atoms off their sites than at -1, so its further carriers may be held by the rearranged host as much as by the defect.", "In r²SCAN, at some Fermi levels, the atoms of F_i are lower as another defect of charge +1, which isn't counted. There: One F lies on a 3-fold site of O, with 3 Zr at 2.17 to 2.27 Å and 5 O at 2.39 to 2.73 Å. One O lies 0.77 Å from a 3-fold site of O, with 1 O at 1.47 Å and 3 Zr at 2.17 to 2.36 Å. Those two atoms are 2.39 Å apart.", "In HSE06 the host traps a hole by itself, 0.17 eV from the band's edge, so a further one that a defect holds no more than 0.05 eV deeper isn't counted."]}, "run_times": ["search of many r²SCAN relaxations, four at a time, in the small cell, 6 runs (73 atoms): 840 to 2,037 s each on 16 vCPUs (AMD EPYC).", "r²SCAN relaxation, in the main cell, 34 runs: 39 to 231 s each on 8 vCPUs (AMD EPYC).", "HSE06 band edges, in the primitive cell (12 atoms): 15 s on 32 vCPUs (AMD EPYC).", "r²SCAN band edges, in the primitive cell, 2 runs (12 atoms): 4 to 33 s each on 32 vCPUs (AMD EPYC).", "HSE06 relaxation, in the main cell, 24 runs: 6 to 28 s each on one H100.", "r²SCAN relaxation, in the large cell, 5 runs: 4 to 11 s each on one H100.", "PBE0 relaxation, in the main cell, 5 runs: 6 to 13 s each on one H100.", "PBE0 band edges, in the primitive cell (12 atoms): 13 s on 32 vCPUs (AMD EPYC)."]}